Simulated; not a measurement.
{"formula": "KNaPo5", "space_group": "Cm", "property": "relaxed structure and formation energy", "method": {"name": "r²SCAN+rVV10", "program": "our DFT code", "known_error": "On compounds with a large volume per atom in our tests, it missed measured formation enthalpies by 0.06 eV per atom and volumes by 1.7% on average."}, "notes": ["A learned potential took the relaxation's first steps, and DFT finished it. No distortion of lower symmetry was looked for, except any that an order of spins or orbitals brings, so the crystal may be unstable against one.", "The values with spin–orbit coupling rest on a further run, with no atom moved. All the others leave it out. In our tests on six compounds, our DFT code and VASP differed by 0.01 eV per atom on average in the coupling's effect on the formation energy.", "The hull is built from a list of measured and predicted phases of these elements, in the same method. Most of those were relaxed by a learned potential and then loosely by DFT, which in a few left the potential's cell as it was.", "Without spin–orbit coupling, which lowers free atoms of Tl, Pb, Bi and Po, the cohesive energy is too high.", "The density takes Po's mass number as 209.", "The states at the Fermi level are averaged over about 0.1 eV.", "A label such as Po1 counts that element's sites, in the structure's order.", "The formation energy is relative to bcc K, bcc Na and simple cubic Po.", "Our list of phases has no other structure of this formula, so none was compared.", "Nearly all the compounds of Po from which the hull is built are copies of like elements' compounds, so a missing competing phase is likelier than usual.", "Polonium has no stable isotope, so this crystal is radioactive."], "caution": "Some of these results are doubtful; see the notes after them.", "structure": {"cell": {"a": 10.906, "b": 8.917, "c": 6.093, "beta": 115.5}, "sites": [["K", "2a", 0, 0, 0], ["Na", "2a", 0.4115, 0, 0.7398], ["Po", "2a", 0.7087, 0, 0.3641], ["Po", "4b", 0.1056, 0.2424, 0.6034], ["Po", "4b", 0.3041, 0.2276, 0.1413]], "relaxed_in": "r²SCAN+rVV10", "before_relaxation": {"source": "a guess, made by putting other elements into another crystal's structure, with its cell estimated from like compounds, by learned potentials and a fit to DFT's volumes", "space_group": "Cm", "cell": {"a": 11.05, "b": 9.089, "c": 5.929, "beta": 112.92}, "sites": [["K", "2a", 0, 0, 0], ["Na", "2a", 0.372, 0, 0.7016], ["Po", "2a", 0.672, 0, 0.3181], ["Po", "4b", 0.0583, 0.2542, 0.5572], ["Po", "4b", 0.281, 0.2388, 0.0851]]}}, "values": {"formation_energy_eV_per_atom": -0.436, "energy_above_hull_meV_per_atom": 64, "cohesive_energy_eV_per_atom": 2.48, "band_gap_eV": 0.0, "states_at_fermi_level_per_eV_per_atom": 0.11, "unenhanced_sommerfeld_coefficient_mJ_per_K2_per_mol_of_atoms": 0.26, "density_g_per_cm3": 6.87, "volume_Å3_per_atom": 38.2, "magnetic_order": "none", "formation_energy_with_spin_orbit_eV_per_atom": -0.379, "band_gap_with_spin_orbit_eV": 0.0, "states_at_fermi_level_with_spin_orbit_per_eV_per_atom": 0.15, "dimensions_of_bonding": 3, "is_polar": true, "nearest_neighbours_Å": {"Po–Po": 3.06, "Na–Po": 3.46, "K–Po": 3.58}, "neighbours": {"K": "9 Po at 3.58 to 3.98 Å", "Na": "9 Po at 3.46 to 3.89 Å", "Po1": "4 Po at 3.17 Å, 1 Na at 3.79 Å and 1 K at 3.81 Å", "Po2": "3 Po (1 at 3.06, 1 at 3.17 and 1 at 3.29 Å), 2 Na at 3.46 and 3.76 Å and 2 K at 3.77 and 3.98 Å", "Po3": "3 Po (1 at 3.06, 1 at 3.17 and 1 at 3.29 Å), 2 K at 3.58 and 3.66 Å and 2 Na at 3.73 and 3.89 Å"}, "lowest_mixture_of_other_formulas": [{"formula": "NaPo3", "space_group": "Im-3m", "share_of_atoms": 0.571, "formation_energy_eV_per_atom": -0.4, "structure_is_by_analogy": true}, {"formula": "K2Po3", "space_group": "Pnma", "share_of_atoms": 0.357, "formation_energy_eV_per_atom": -0.755, "structure_is_by_analogy": true}, {"formula": "Po", "space_group": "P3_221", "share_of_atoms": 0.071, "formation_energy_eV_per_atom": -0.024, "lies_below_the_elements_reference": true, "structure_is_by_analogy": true}], "energy_above_that_mixture_meV_per_atom": 64}, "notes_on_the_results": {"notes": ["The crystal's relaxation moved far from the starting structure.", "No moments survive from a start with parallel spins.", "It has no gap, as the valence and conduction bands overlap, by at least 0.57 eV.", "With spin–orbit coupling it has no gap, as the valence and conduction bands overlap by at least 0.32 eV. Without it there is none, as they overlap by at least 0.57 eV. The two overlaps come from different k-points, so a change in them needn't all be the coupling's."]}, "run_times": {"relaxation_and_ground_state": ["The learned potential PET-MAD, first guess at the structure, which DFT may not use (7 atoms): 15 s on 4 vCPUs (AMD EPYC).", "Our DFT code, r²SCAN+rVV10 single point, 2 runs (7 atoms): 32 s (120 k-points, light settings) and 1.8 min (32 k-points, spin-polarised) on 4 vCPUs (Intel Xeon).", "Our DFT code, r²SCAN+rVV10 single point (7 atoms, 120 k-points, spin-polarised, light settings): 28 s on 16 vCPUs (Intel Xeon).", "Our DFT code, r²SCAN+rVV10 relaxation, unconverged, 2 runs (7 atoms, 31 steps): 11 min (147 k-points) and 21 min (336 k-points) on 16 vCPUs (Intel Xeon).", "Our DFT code, r²SCAN+rVV10 relaxation, 2 runs (7 atoms): 92 s (336 k-points, 2 steps) and 16 min (168 k-points, 41 steps) on 16 vCPUs (Intel Xeon).", "Our DFT code, r²SCAN+rVV10 single point with band energies, 3 runs (7 atoms, 175 k-points): from 25 s (bands at 34 k-points) to 78 s (bands at 259 k-points) on 16 vCPUs (Intel Xeon), summing to 2.4 min.", "Our DFT code, r²SCAN+rVV10 single point with density of states (7 atoms, 75 k-points, 600-point k-mesh for the density of states): 50 s on 16 vCPUs (Intel Xeon).", "Our DFT code, r²SCAN+rVV10+SOC single point with density of states (7 atoms, 75 k-points, 600-point k-mesh for the density of states): 5.0 min on 16 vCPUs (Intel Xeon).", "Our DFT code, r²SCAN+rVV10+SOC single point with band energies (7 atoms, 75 k-points, bands at 13 k-points): 59 s on 16 vCPUs (Intel Xeon).", "Together these used 16 vCPU-hours."]}}